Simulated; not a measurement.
{"formula": "Rb3Re2NCl10", "space_group": "I4/mmm", "property": "orbital make-up of the electronic states", "method": {"name": "r²SCAN+rVV10, with Löwdin's projections of the states", "program": "our DFT code", "known_error": "In our tests on 61 crystals, our DFT code and VASP agreed within 0.05 eV on a centre and 1 point on a share nine times in ten, but another choice of orbitals often changes a share by 10 to 60% of itself, and typically moves a centre by 0.1 eV, or by 0.3 for an early metal's d and 0.7 for a metal's p."}, "notes": ["Our DFT code projects the states on free atoms' orbitals, made orthogonal by Löwdin's method, and our own script averages over energy, so counts and shares are approximate.", "A shell's centre is the mean energy of the middle 80% of its filled states, over all its element's atoms, and its marks are the means around their 10% and 90% points. Its count includes its share of the bonds, so a formally empty shell has one too.", "What a shell has below the lowest energy that is counted, as in the 2s bands of N, O and F, is left out, so its count can be short.", "Energies are from the valence-band top, and states are counted down to −12 eV, or −17 for Rb 4p. A shell may have gaps between its marks, so its centre is a mean and needn't be a level. Weight in a distant band can pull a mark far out, and the centre too.", "The shares of the highest filled and the lowest empty state are means over any states that are degenerate with them. Those within 0.3 eV can differ, since a flatter band nearby can outweigh that state.", "The rest of the states lies in shells that aren't named, such as most elements' outer s, or in no orbital, as between the atoms. Most metals' empty p shells aren't projected on, so their neighbours' counts and shares take in part of that weight.", "These states are calculated without spin–orbit coupling, which would split Rb 4p and Re 5d.", "The remaining notes are on the crystal's structure and ground state.", "Without a U, the gap in r²SCAN+rVV10 of a compound with moments on an open d shell can be several times too narrow.", "With spin–orbit coupling a gap in r²SCAN+rVV10 is usually too narrow, so it needn't be nearer the real one than the gap without.", "The magnetic orders were compared without spin–orbit coupling, which is strong on Re, and can change which is lowest.", "r²SCAN+rVV10 can choose the wrong magnetic order, or give one to a crystal that really has none."], "caution": "The crystal's structure or ground state is in some doubt; see the notes after the results.", "values": {"filled_shells": {"Rb 4p": {"electrons_per_atom": 6.0, "centre_eV": -9.33, "lower_mark_eV": -9.5, "upper_mark_eV": -9.2}, "Re 5d": {"electrons_per_atom": 4.8, "centre_eV": -3.51, "lower_mark_eV": -5.6, "upper_mark_eV": -0.1}, "N 2p": {"electrons_per_atom": 3.6, "centre_eV": -4.51, "lower_mark_eV": -6.6, "upper_mark_eV": -1.7}, "Cl 3p": {"electrons_per_atom": 5.5, "centre_eV": -2.4, "lower_mark_eV": -4.5, "upper_mark_eV": -1.1}}, "shares_within_0.3_eV_of_the_valence_band_top_percent": {"Re 5d": 54, "Cl 3p": 44, "the rest": 2}, "shares_within_0.3_eV_of_the_conduction_band_bottom_percent": {"Re 5d": 74, "Cl 3p": 24, "the rest": 2}, "shares_of_the_highest_filled_state_percent": {"Re 5d": 52, "Cl 3p": 46, "the rest": 1}, "shares_of_the_lowest_empty_state_percent": {"Re 5d": 76, "Cl 3p": 21, "the rest": 3}}, "structure": {"cell": {"a": 7.084, "c": 17.338}, "sites": [["Rb", "2a", 0, 0, 0], ["Rb", "4d", 0, 0.5, 0.25], ["Re", "4e", 0, 0, 0.3964], ["N", "2b", 0, 0, 0.5], ["Cl", "4e", 0, 0, 0.2545], ["Cl", "16m", 0.2345, 0.2345, 0.3877]], "relaxed_in": "r²SCAN+rVV10", "starting_structure": "a calculated one, made by putting other elements into a structure from the Materials Project or the Crystallography Open Database and relaxing it with the learned potential PET-OMat"}, "ground_state": {"method": "r²SCAN+rVV10", "program": "our DFT code", "energy_above_hull_meV_per_atom": 10, "magnetic_order": "antiferromagnetic"}, "notes_on_the_results": {"notes": ["The highest energy at which Rb 4p holds most of the states is −9.19 eV, and the next band begins 2.55 eV above that.", "The remaining notes are on the crystal's structure and ground state.", "The ground state's band edges weren't searched for again with spin–orbit coupling, so its gap with that may be too wide."]}, "run_times": {"this_property": ["Our DFT code, r²SCAN+rVV10 single point with density of states (32 atoms, 3×3×3 k-mesh, 294-point k-mesh for the density of states, spin-polarised): 1.9 min on 16 vCPUs (AMD EPYC)."]}}